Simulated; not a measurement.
{"formula": "BaAu2F12", "space_group": "P-4m2", "property": "piezoelectric response", "method": {"name": "r²SCAN+rVV10, from the Berry phases and stresses of strained cells, the Born charges and the vibrations at Γ, at 0 K, with the response to a field in r²SCAN", "program": "dft", "known_error": "In our tests of r²SCAN on three crystals like wurtzite, d₃₃ was 2 to 20% from the measured one, and a soft crystal's coefficients, or those whose electrons' and atoms' parts largely cancel, can be much further off."}, "notes": ["The coefficients are the independent ones of one domain, in Voigt's notation, with x along a and y in the plane of a and b. e is for a held strain, and d for a free crystal. Both change sign in the inverted crystal.", "The values leave out spin–orbit coupling.", "The remaining notes are on the crystal's structure and ground state.", "In our tests on compounds of Rh, Ir, Pd, Pt or Au with oxygen or a halogen, the gap in r²SCAN+rVV10 was typically 30 to 50% narrower than HSE06's, which may itself be too wide."], "values": {"largest_longitudinal_e_C_per_m2": null, "largest_longitudinal_d_pC_per_N": null, "largest_shear_d_pC_per_N": null, "size_of_hydrostatic_d_pC_per_N": null, "largest_longitudinal_g_mV_m_per_N": null, "largest_thickness_coupling_k2_percent": null, "largest_shear_thickness_coupling_k2_percent": null, "largest_clamped_film_e31f_C_per_m2": null, "largest_harvesting_figure_GPa": null, "e_C_per_m2": null, "d_pC_per_N": null}, "structure": {"cell": {"a": 6.223, "c": 6.505}, "sites": [["Ba", "1a", 0, 0, 0], ["Au", "2g", 0, 0.5, 0.2818], ["F", "2g", 0, 0.5, 0.5722], ["F", "2g", 0, 0.5, 0.9858], ["F", "8l", 0.2075, 0.2735, 0.2735]], "relaxed_in": "r²SCAN+rVV10", "starting_structure": "a guess, made by putting other elements into another crystal's structure, and relaxing or resizing it with learned potentials"}, "ground_state": {"method": "r²SCAN+rVV10", "program": "dft", "energy_above_hull_meV_per_atom": 20, "magnetic_order": "none"}, "notes_on_the_results": {"notes": ["No reliable coefficients were found. With the atoms free, the lowest eigenvalue of the elastic constants, which counts a shear's constant twice, is −5.4 GPa. That rests on the vibration at 28 cm⁻¹, a small error in which would change it greatly, so the calculation can't tell whether the crystal is mechanically stable. The lowest eigenvalue belongs to the strain ε₄, with x along a and y in the plane of a and b. What the strained cells gave in r²SCAN+rVV10 follows. Those numbers are for a cell that is held in this shape, and don't count as results. Elastic constants, with the atoms free and no field: C₁₁ = 20.1, C₁₂ = 21.6, C₁₃ = 13.9, C₃₃ = 26.7, C₄₄ = −2.7 and C₆₆ = 11.2 GPa. Piezoelectric stress coefficients, with x along a and y in the plane of a and b: e₁₅ = −0.62 and e₃₁ = −0.15 C/m².", "The remaining notes are on the crystal's structure and ground state.", "The crystal lies 20 meV per atom above another structure of this formula, one built by analogy with a form of BaSb₂F₁₂, in space group P1."]}, "run_times": {"this_property": ["r²SCAN+rVV10 finite-difference Γ-point phonons with their ground state (15 atoms, 54 k-points): 27 s on 16 vCPUs (AMD EPYC).", "r²SCAN DFPT permittivity and Born charges with their ground state (15 atoms, 54 k-points, further k-points of its own for the field's response): 29 s on 16 vCPUs (AMD EPYC).", "r²SCAN+rVV10 single point with Berry-phase polarisation, 5 runs (15 atoms, 4×4×4 k-mesh): 18 to 29 s each on 4 vCPUs (Intel Xeon), summing to 1.9 min.", "Together these used 22 vCPU-minutes."]}}